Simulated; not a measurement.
{"formula": "CrRh3Ir2", "space_group": "P2_1/m", "property": "plasma frequency and Fermi velocity", "method": {"name": "r²SCAN", "program": "The DFT code and BoltzTraP2 26.3.1", "known_error": "In our tests on 28 metals, its plasma frequencies missed the measured ones by 13% in the median and were mostly too high, most of all in the magnets Fe and FeSn, at 1.7 and 2.6 times the measured."}, "notes": ["BoltzTraP2 interpolated the bands from 6756 irreducible k-points. The sums over the Fermi surface are at 300 K, without spin–orbit coupling. The plasma frequency is Drude's, unscreened. All electrons are taken to have one mean free path λ, which isn't calculated. Correlations that make electrons heavier are left out.", "These are the figures of the magnetic order that is given, and can change much with that order.", "The remaining notes are on the crystal's structure and ground state.", "r²SCAN puts the magnetic metals Cr, Fe and Co too low in energy beside many of their compounds, so one that has been made can seem unstable, most of all where that element is among its competing phases.", "r²SCAN can give a metal moments that are too large, or that the real one lacks, and can choose the wrong order."], "structure": {"cell": {"a": 5.365, "b": 3.807, "c": 8.079, "beta": 90.19}, "sites": [["Cr", "2e", 0.1269, 0.25, 0.2466], ["Rh", "2e", 0.1253, 0.25, 0.5815], ["Rh", "2e", 0.6273, 0.25, 0.2524], ["Rh", "2e", 0.6285, 0.25, 0.9117], ["Ir", "2e", 0.1249, 0.25, 0.92], ["Ir", "2e", 0.6285, 0.25, 0.5854]], "relaxed_in": "r²SCAN", "starting_structure": "a calculated one from the Alexandria database"}, "values": {"plasma_frequency_eV": 5.43, "rms_fermi_velocity_1e5_m_per_s": 4.15, "resistivity_times_mean_free_path_1e-16_ohm_m2": 7.65, "lowest_plasma_frequency_eV": 4.52, "highest_plasma_frequency_eV": 6.08, "resistivity_times_mean_free_path_along_best_axis_1e-16_ohm_m2": 6.35, "resistivity_times_mean_free_path_along_worst_axis_1e-16_ohm_m2": 10.5, "spin_polarisation_of_current_percent": 38}, "ground_state": {"method": "r²SCAN", "program": "dft", "energy_above_hull_meV_per_atom": 39, "magnetic_order": "ferromagnetic"}, "notes_on_the_results": {"notes": ["The plasma frequency is 6.08 eV along a, 5.56 along b and 4.52 along c, with a root mean square of 5.43.", "The resistivity times λ is 6.35 × 10⁻¹⁶ Ω m² along a, 7.19 along b and 10.5 along c, with a harmonic mean of 7.65.", "The mean plasma frequency is 4.51 eV for the majority spin and 3.02 eV for the minority spin, which add in squares. In these sums the two spins have 0.50 and 0.39 states per eV and atom, with root-mean-square velocities of 4.60 and 3.49 × 10⁵ m/s. With one relaxation time, the current's spin polarisation is 38%, in favour of the majority spin."]}, "run_times": {"this_property": ["r²SCAN single point with band energies, 33 runs (12 atoms, 560 k-points, spin-polarised): from 28 s (bands at 294 k-points) to 83 s (bands at 320 k-points) on 16 vCPUs, summing to 28 min.", "BoltzTraP2, band interpolation and Boltzmann transport, 4 runs (12 atoms, 26 bands): from 7 s (130 irreducible k-points) to 68 s (2,426 irreducible k-points) on 4 vCPUs (AMD EPYC), summing to 98 s.", "BoltzTraP2, band interpolation and Boltzmann transport (12 atoms, 26 bands, 6,756 irreducible k-points): 2.3 min on 32 vCPUs (Intel Xeon).", "Together these used 8.8 vCPU-hours."]}}